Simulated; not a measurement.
{"formula": "Rh3Ge2", "space_group": "Cmcm", "property": "electric field gradients and quadrupole couplings", "method": {"name": "r²SCAN", "program": "dft", "known_error": "In our tests on 74 crystals, 83 quadrupole couplings of various elements lay typically 10% from the measured ones, and within 25% four times in five, though small ones can be far off."}, "notes": ["The gradients are for atoms at rest. Vzz is the tensor's principal value of largest size. A coupling is the size of eQVzz/h, for the isotope's tabulated quadrupole moment Q (Stone, IAEA, INDC(NDS)-0833, 2021). A site's number counts its element's sites in the structure's order."], "caution": "Some of these results are doubtful; see the notes after them.", "structure": {"cell": {"a": 2.998, "b": 12.594, "c": 7.733}, "sites": [["Rh", "4c", 0, 0.4633, 0.25], ["Rh", "8f", 0, 0.3429, 0.561], ["Ge", "4a", 0, 0, 0], ["Ge", "4c", 0, 0.2679, 0.25]], "relaxed_in": "r²SCAN", "starting_structure": "a calculated one from the Open Quantum Materials Database"}, "values": {"sites": {"Rh1": {"Vzz_1e21_V_per_m2": -3.85, "asymmetry": 0.36}, "Rh2": {"Vzz_1e21_V_per_m2": -3.93, "asymmetry": 0.28}, "Ge1": {"Vzz_1e21_V_per_m2": 4.59, "asymmetry": 0.43, "Vzz_axis": "along a", "isotope": "73Ge", "quadrupole_coupling_size_MHz": 21.8, "highest_NQR_line_MHz": 3.57}, "Ge2": {"Vzz_1e21_V_per_m2": 10.0, "asymmetry": 0.27, "Vzz_axis": "along a", "isotope": "73Ge", "quadrupole_coupling_size_MHz": 47.4, "highest_NQR_line_MHz": 7.86}}}, "ground_state": {"method": "r²SCAN", "program": "dft", "energy_above_hull_meV_per_atom": 34, "magnetic_order": "none"}, "notes_on_the_results": {"notes": ["By Löwdin's projections, Ge1's p orbital along the axis of Vzz holds 0.85 electrons, and the two across it 0.96 each on average; Ge2's p orbital along the axis of Vzz holds 0.78 electrons, and the two across it 0.97 each on average. These counts move charge from anions to cations, so they compare only between sites with like neighbours, and to about 0.03 electron. In our tests an imbalance of under 0.2 electron followed the gradient poorly.", "At Rh1 and Rh2, a coarser mesh of k-points may change the gradient by up to a quarter, or by 0.04 × 10²¹ V/m² where it is small.", "The remaining notes are on the crystal's structure and ground state.", "The crystal lies 34 meV per atom above another structure of this formula, one built by analogy with a form of Rh₃Si₂, in space group P-3m1."]}, "run_times": {"this_property": ["r²SCAN single point with electric field gradients, 2 runs (10 atoms): 11 s (1,250 k-points) and 25 s (2,916 k-points) on 16 vCPUs (AMD EPYC).", "r²SCAN single point (10 atoms, 640 k-points): 64 s on 4 vCPUs (Intel Xeon).", "Together these used 14 vCPU-minutes."]}}